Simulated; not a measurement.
{"step": "N2H4* → NH2NH* + H*", "face": "ε-TaN(10-11)", "about": "Part of a network of reactions for the thermal atomic layer deposition of TaN on itself. The slab was cut from the crystal at rev-vdW-DF2's lattice (a = 5.210, c = 2.913 Å), and is 9.2 Å thick, with its lowest 58% of atoms held and N outermost. In rev-vdW-DF2 it had the lowest surface energy of 12 endings with the film's own formula, of 4 low-index faces that aren't polar, each in its smallest cell. In rev-vdW-DF2's tests of this slab with Cl, CO and an adatom, a finer k-mesh than the energies' moved an energy of adsorption by up to 0.02 eV (0.7%), a wider cell (where the site was the same) by 0.006 eV (0.3%), and more held layers by 0.03 eV (1.1%), where the percentages are of those energies' mean size. Vibrations are taken on a rigid slab, so by the reduced mass the stretch of a bond to one of its N, other than H's, can be a quarter or more too low. The film is taken to be this form of the crystal, though it may grow in another, or be amorphous.", "method": "Plane-wave PAW DFT in our DFT code. rev-vdW-DF2 made the structures and vibrations, from starts that learned potentials proposed, and r²SCAN+rVV10, optB88-vdW and RPBE are single points on those structures. optB88-vdW is close kin to rev-vdW-DF2, so their agreement shows little, and RPBE has no dispersion, so it binds large fragments too weakly. A star marks what is adsorbed. Each fragment is alone in its cell on a clean face, where a film that grows is crowded and rough. Energies are electronic, with no zero-point energy unless they say so. The slab is Ta48N48, with its lowest 56 atoms held, in a cell of 1.12 nm² by 25 Å, with a dipole correction. Its k-mesh is 2×2 shifted for structures and 3×3 shifted for energies, which are extrapolated from a Gaussian smearing of 0.2 eV. Each energy had a search for lower electronic states. rev-vdW-DF2's also tested for a magnet, and the other methods have spin only where it found one. Wavenumbers are with the slab held still, so by the reduced mass the stretch of a bond to one of its atoms is too low, by up to about half where that atom is much the lighter. Reactants and products are each at their lowest found, and apart, from runs that aren't among those timed here. Free molecules and solids were relaxed in rev-vdW-DF2 too, in cells and meshes of their own, and each method has one cutoff for them and the slab. Atoms count as bonded within 1.22 times the sum of their covalent radii plus 0.1 Å, and hollows of different stacking aren't told apart.", "search": "The learned potential PET-MAD began 18 scans and 40 guesses with the bonds half made, and refined the lowest, which it also tried at 24 other places. Another learned potential climbed from 32 copies of the lowest tops. DFT tried 3 of the lowest paths, and a lower one may exist. Moves between sites and conformers are taken to be faster than the step. One calculator jumped between all these structures, which is the likely cause of any warning on its trajectory's energy.", "known_errors": ["Against 15 barriers of small molecules on Ru, Rh, Ir and NiAl, derived from measurements (three are those of functionals that match molecular beams, one of them RPBE), the mean absolute error was 0.41 eV (46% of the mean size) in rev-vdW-DF2, 0.50 (55%) in r²SCAN+rVV10, 0.35 (39%) in optB88-vdW and 0.16 (18%) in RPBE. On average rev-vdW-DF2 put the 7 from the gas 0.56 eV (77%) too low, the 5 splittings on the surface 0.29 eV (31%) too low and the 3 recombinations 0.28 eV (22%) too high. In rev-vdW-DF2, 29 differences between them of over 0.2 eV (0.87 on average) were 58% off, and 86% had the right sign. So rev-vdW-DF2 missed our pass mark (0.2 eV and 25%, with differences under 50% off and 85% right in sign). RPBE met it. Trends between faces are barely tested. No measured case had a halogen, a precursor or a large ligand, or was on Mo or a silicide.", "A random 162 steps were searched again on PET-MAD alone, about three times as hard and from another seed. In rev-vdW-DF2 its top was over 0.1 eV lower (about 14% of a typical barrier) in 24, and that much higher in 11. Only 10 of the lower ones were converged saddles that lead to the products, and those were at most 0.5 eV lower.", "As a test of the program alone, VASP made r²SCAN+rVV10 single points on the same structures for 1099 steps of smaller fragments without spin. Its barriers differed from our DFT code's by a mean 0.004 eV (0.6% of their mean size), and by at most 0.03."], "outcome": "The top is a saddle that was converged on DFT's forces, with a negative curvature along its mode. DFT relaxations from its two sides gave the structures before and after it. Those could stop at 0.05 eV/Å, so either may be a shelf and no true minimum.", "top_above_the_reactants_eV": {"rev-vdW-DF2": 0.51, "r²SCAN+rVV10": 0.54, "optB88-vdW": 0.53, "RPBE": 0.5, "range": "0.04 eV, 8% of their mean size (0.03 eV without RPBE)"}, "top_above_the_free_molecule_eV": {"rev-vdW-DF2": -1.52, "r²SCAN+rVV10": -1.7, "optB88-vdW": -1.52, "RPBE": -0.67, "range": "1.03 eV, 76% of their mean size (0.18 eV without RPBE)", "signs": "agree"}, "reaction_energy_eV": {"rev-vdW-DF2": -1.47, "r²SCAN+rVV10": -1.53, "optB88-vdW": -1.49, "RPBE": -1.29, "range": "0.24 eV, 17% of their mean size (0.06 eV without RPBE)", "signs": "agree"}, "rates": {"about": "By transition-state theory, at kT/h over the highest in free energy of the top and the two sides, with no tunnelling, diffusion or count of equivalent paths. Where two fragments meet, a constant is per site, and is to be multiplied by both coverages. The adsorbate's atoms vibrate harmonically on a rigid slab, with imaginary modes and those under 50 cm⁻¹ raised to that, which understates the entropy of what is loosely bound.", "°C": [200, 300, 400], "forward": {"rev-vdW-DF2_zero_point_change_to_the_top_eV": -0.18, "rev-vdW-DF2_prefactor_over_the_top_at_300_°C_per_s": "9.9e+12", "log10_rate_constant_per_s": {"rev-vdW-DF2": [9.5, 10.1, 10.6], "r²SCAN+rVV10": [9.2, 9.9, 10.4], "optB88-vdW": [9.2, 9.9, 10.4], "RPBE": [9.6, 10.3, 10.7], "range": [0.4, 0.4, 0.3], "range_without_RPBE": [0.3, 0.2, 0.2]}}, "backward": {"rev-vdW-DF2_zero_point_change_to_the_top_eV": -0.05, "rev-vdW-DF2_prefactor_over_the_top_at_300_°C_per_s": "2.4e+13", "log10_rate_constant_per_s": {"rev-vdW-DF2": [-7.3, -3.6, -1.0], "r²SCAN+rVV10": [-8.2, -4.4, -1.7], "optB88-vdW": [-7.7, -3.9, -1.3], "RPBE": [-5.2, -1.9, 0.4], "range": [3.0, 2.5, 2.1], "range_without_RPBE": [0.9, 0.8, 0.7]}}, "from_the_gas": {"about": "Of an ideal gas that is trapped at every collision, and then either leaves or takes this step, on 15 sites a nm².", "collisions_per_site_and_s_at_10_Pa": [14000.0, 13000.0, 12000.0], "log10_chance_per_collision": {"rev-vdW-DF2": [0.0, 0.0, 0.0], "r²SCAN+rVV10": [0.0, 0.0, 0.0], "optB88-vdW": [0.0, 0.0, 0.0], "RPBE": [0.0, 0.0, 0.0], "range": [0.0, 0.0, 0.0], "range_without_RPBE": [0.0, 0.0, 0.0]}}}, "in_rev-vdW-DF2": {"apart": {"N2H4*": "N to 1 Ta (×2)", "H*": "H to 2 Ta", "NH2NH*": "N to 2 Ta; N to 1 Ta"}, "along_the_path": {"before": {"eV_against_the_top_on_the_structures_mesh": -0.37, "parting_N1–H2_Å": 1.03, "bonded": "N to 1 Ta (×2)"}, "top": {"eV_against_the_top_on_the_structures_mesh": 0.0, "parting_N1–H2_Å": 1.31, "bonded": "N to 1 Ta (×2); H to 1 Ta"}, "after": {"eV_against_the_top_on_the_structures_mesh": -1.26, "parting_N1–H2_Å": 2.38, "bonded": "N to 1 Ta (×2); H to 2 Ta"}}, "at_the_top": {"bonds_to_the_slab_Å": {"N1–Ta(s)": [2.21], "H2–Ta(s)": [2.01], "N4–Ta(s)": [2.47]}, "own_bonds_Å": {"N1–H2": 1.31, "N1–H3": 1.02, "N1–N4": 1.43, "N4–H5": 1.03, "N4–H6": 1.03}, "bader_charge_e": -0.34, "bader_charges_e": {"N1": -0.77, "H2": 0.03, "H3": 0.37, "N4": -0.74, "H5": 0.36, "H6": 0.42}, "work_function_eV": {"clean": 4.28, "with_it": 3.42}, "d_band_centre_of_the_bonded_atoms_when_clean_eV": 0.88, "largest_move_of_a_slab_atom_Å": 0.08, "wavenumbers_cm-1": "1218i 111 186 223 280 418 501 606 934 1083 1163 1219 1310 1493 1586 3254 3342 3383", "structure_Å": "N1 0.00 0.00 1.44; H2 0.94 -0.58 0.73; H3 0.30 0.24 2.39; N4 -1.08 -0.94 1.39; H5 -0.92 -1.73 2.03; H6 -1.97 -0.47 1.63; Ta(s) 0.45 0.91 -0.52; Ta(s) -1.82 -1.72 -0.83"}}, "notes": ["No barrier was sought between the gas and its adsorbed state."], "run_times": ["a search for a fragment's poses with the learned potential PET-MAD (102 atoms): 249 s on 16 vCPUs (AMD EPYC).", "a search for a step's saddles with the learned potential PET-MAD (102 atoms): 886 s on 16 vCPUs (Intel Xeon).", "rev-vdW-DF2 search for a saddle and its ends in our DFT code, with the learned potential PET-MAD choosing the steps (102 atoms): 3,109 s on 16 vCPUs (Intel Xeon).", "rev-vdW-DF2 relaxation of a slab in our DFT code (96 atoms): 72 s on 16 vCPUs (AMD EPYC).", "rev-vdW-DF2 single point on a slab in our DFT code, with a search for lower electronic states, 3 runs (96 to 102 atoms): 51 to 1,028 s each on 16 vCPUs (Intel Xeon).", "r²SCAN+rVV10 single point on a slab in our DFT code, with a search for lower electronic states, 2 runs (96 to 102 atoms): 294 to 514 s each on 16 vCPUs (AMD EPYC, Intel Xeon).", "optB88-vdW single point on a slab in our DFT code, with a search for lower electronic states, 2 runs (96 to 102 atoms): 78 to 87 s each on 16 vCPUs (AMD EPYC).", "RPBE single point on a slab in our DFT code, with a search for lower electronic states, 2 runs (96 to 102 atoms): 141 to 153 s each on 16 vCPUs (Intel Xeon).", "searches for saddles and their ends with a learned potential, and not DFT (102 atoms): 7 s on one shared H100.", "rev-vdW-DF2 force constants of an adsorbate by finite differences in our DFT code (102 atoms): 1,175 s on 16 vCPUs (Intel Xeon)."]}